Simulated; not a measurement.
{"material": "Fm-3m LaS(100) on R-3m Pt₂Te₃(0001)", "family": "joints between two conductors", "design": {"substrate": "Pt2Te3", "film": "LaS", "fit": 1}, "method": "One abrupt interface between two stoichiometric slabs in vacuum, at 0 K, with the film strained to the substrate. Each crystal was relaxed beforehand in r²SCAN+rVV10 in VASP. The learned potential PET-MAD ranked its faces and endings, and with D3 chose the arrangement, and but for a ferromagnet set the film's thinning and inner displacements and each slab's far face, which DFT holds as they are. r²SCAN+rVV10 in our DFT code (PAW, 480 eV, dipole correction) relaxed up to 6 Å on each side of the interface, and the same atoms of each slab alone, for up to three pairs of endings. The values are those of the pair with the highest work of separation less what its two cuts cost in the potential.", "check_against_measurements": {"summary": "The works were compared with published values for 30 pairs. The 6 pairs of solid elements, whose values rest on estimated surface energies, were 0.27 J/m² off (root mean square), but the 24 of a metal on a carbide, nitride or boride, mostly measured as liquid drops and then raised by 28% (the median by which the solid metals' calculated surface energies exceed their liquids' measured surface tensions), were 1.3 J/m² too high on average, and their differences hardly beat predicting none (1.15 against 1.26 J/m²). The work functions of 41 faces, nearly all of elements, were 0.31 eV off, and 0.11 eV too low on average. Works between other compounds, and the distance, are unchecked. About a fifth of the library was added after this comparison: most of its magnets, ordered alloys and semimetals, every crystal of over 24 atoms, and those with Pr, Nd or a noble gas.", "properties": {"work of separation": {"bar": "missed, with an error in a change of 1.18 J/m², against a bar of 0.45 and 1.44 for predicting no change", "least_change_taken_as_resolved": "1.45 J/m²"}, "contact potential": {"bar": "missed, with an error in a change of 0.41 eV, against a bar of 0.30 and 0.82 for predicting no change", "least_change_taken_as_resolved": "0.45 eV"}}}, "warnings": ["Nothing tests whether the two crystals would react, or whether this interface could be grown. Other faces, endings or oxygen contents can give very different values."], "substrate": {"formula": "Pt2Te3", "space_group": "R-3m", "lattice_lengths_A": [4.014, 4.014, 51.778], "face": "(0001)", "cells_in_the_ending": 1, "outer_planes_before_relaxing": "Te, Pt at 1.4 Å, Te at 2.7 Å", "bare_work_function_eV": 4.7}, "film": {"formula": "LaS", "space_group": "Fm-3m", "lattice_lengths_A": [5.866, 5.866, 5.866], "face": "(100)", "cells_in_the_ending": 1, "outer_planes_before_relaxing": "LaS, LaS at 2.9 Å", "bare_work_function_eV": 2.04}, "fit": "5 cells of LaS(100) on 6 of Pt₂Te₃(0001), with [011] along [1-210], in 83.7 Å² and 100 atoms; the film is strained by +0.6% and −3.2% in the plane and +0.6% along its normal", "values": {"work_of_separation_J_per_m2": 1.01, "shortest_distance_across_A": 3.21, "contact_potential_eV": -2.66}, "standard_errors": {}, "definitions": {"work_of_separation_J_per_m2": "The energy to part the interface into two relaxed slabs, with the film still strained.", "shortest_distance_across_A": "The shortest distance between an atom of the substrate and one of the film.", "contact_potential_eV": "The film's work function less the substrate's, on the bare faces that join."}, "search": ["the learned potential PET-MAD, with D3's dispersion, relaxed 32 placings, and has a work of separation of 1.15 J/m² for this one", "Pt₂Te₃ ends, before relaxing and in one cell of its face, in Te, Pt at 1.4 Å, Te at 2.7 Å", "LaS ends, before relaxing and in one cell of its face, in LaS, LaS at 2.9 Å"], "other_endings": [], "bonding": "shortest distance across 3.21 Å (La–Te, the film's atom first); contacts within 1.17 times their covalent radii and 0.7 Å of both atoms' shortest: La–Te 11.9 per nm² at 3.21–3.61 Å", "structure": {"cell_A": [[4.014, 0.0, 0.0], [0.0, 20.856, 0.0], [0.0, 0.0, 40.32]], "symbols": "Te Pt Te Te Pt Pt Te Te Pt Te Te Pt Te Te Pt Pt Te Te Pt Te Te Pt Te Te Pt Pt Te Te Pt Te Te Pt Te Te Pt Pt Te Te Pt Te Te Pt Te Te Pt Pt Te Te Pt Te Te Pt Te Te Pt Pt Te Te Pt Te La S La S La S La S La S La S La S La S La S La S La S La S La S La S La S La S La S La S La S La S", "substrate_atoms": 60, "positions_from_the_learned_potential_A": [[4.0, 2.31, 6.73], [2.0, 1.15, 8.13], [4.0, 20.85, 9.5], [0.0, 2.32, 12.2], [2.01, 1.16, 13.4], [2.01, 3.48, 14.87], [4.01, 2.32, 16.08], [2.0, 1.17, 18.79], [4.01, 0.02, 20.15], [4.01, 2.47, 21.63], [2.0, 5.79, 6.73], [4.0, 4.63, 8.13], [2.0, 3.47, 9.5], [2.01, 5.79, 12.2], [0.0, 4.63, 13.4], [4.01, 6.95, 14.87], [2.01, 5.79, 16.08], [4.01, 4.61, 18.66], [2.01, 3.53, 20.11], [2.01, 5.94, 21.44], [4.0, 9.26, 6.73], [2.0, 8.11, 8.13], [4.0, 6.95, 9.5], [0.0, 9.27, 12.2], [2.01, 8.11, 13.4], [2.01, 10.43, 14.87], [4.01, 9.27, 16.08], [2.01, 8.13, 18.61], [0.0, 6.95, 19.96], [0.0, 9.12, 21.5], [2.0, 12.74, 6.73], [4.0, 11.58, 8.13], [2.0, 10.42, 9.5], [2.01, 12.75, 12.2], [0.0, 11.59, 13.4], [4.01, 13.9, 14.87], [2.01, 12.75, 16.08], [0.0, 11.56, 18.68], [2.01, 10.39, 20.08], [2.01, 12.69, 21.46], [4.0, 16.22, 6.73], [2.0, 15.06, 8.13], [4.0, 13.9, 9.5], [0.0, 16.22, 12.2], [2.01, 15.06, 13.4], [2.01, 17.38, 14.87], [4.01, 16.22, 16.08], [2.01, 15.06, 18.72], [0.0, 13.87, 20.1], [4.01, 16.17, 21.54], [2.0, 19.69, 6.73], [4.0, 18.53, 8.13], [2.0, 17.38, 9.5], [2.01, 19.7, 12.2], [0.0, 18.54, 13.4], [4.01, 20.86, 14.87], [2.01, 19.7, 16.08], [0.0, 18.53, 18.72], [2.01, 17.39, 20.13], [2.0, 19.71, 21.52], [0.0, 10.35, 33.34], [2.01, 12.44, 33.59], [2.01, 12.44, 30.52], [0.0, 10.35, 30.51], [0.0, 10.33, 27.63], [2.01, 12.44, 27.56], [2.01, 12.47, 24.64], [0.0, 10.37, 24.72], [0.0, 6.18, 33.34], [2.01, 8.27, 33.59], [2.01, 8.27, 30.52], [0.0, 6.18, 30.51], [0.0, 6.18, 27.55], [2.01, 8.25, 27.42], [2.01, 8.25, 24.09], [0.0, 6.13, 24.65], [0.0, 2.01, 33.34], [2.01, 4.1, 33.59], [2.01, 4.1, 30.52], [0.0, 2.01, 30.51], [0.0, 2.03, 27.67], [2.01, 4.11, 27.47], [2.01, 3.99, 23.97], [0.0, 2.0, 24.86], [0.0, 18.7, 33.34], [2.01, 20.78, 33.59], [2.01, 20.78, 30.52], [0.0, 18.7, 30.51], [0.0, 18.68, 27.62], [2.01, 20.78, 27.51], [2.01, 20.81, 24.51], [0.0, 18.72, 24.72], [0.0, 14.53, 33.34], [2.01, 16.61, 33.59], [2.01, 16.61, 30.52], [0.0, 14.52, 30.51], [0.0, 14.55, 27.63], [2.01, 16.62, 27.45], [2.01, 16.69, 24.09], [0.0, 14.57, 24.72]], "relaxed_positions_A": [[4.0, 2.31, 6.73], [2.0, 1.15, 8.13], [4.0, 20.85, 9.5], [0.0, 2.32, 12.2], [2.01, 1.16, 13.4], [2.01, 3.48, 14.87], [4.01, 2.32, 16.08], [2.01, 1.21, 18.74], [4.01, 0.06, 20.11], [4.01, 2.5, 21.53], [2.0, 5.79, 6.73], [4.0, 4.63, 8.13], [2.0, 3.47, 9.5], [2.01, 5.79, 12.2], [0.0, 4.63, 13.4], [4.01, 6.95, 14.87], [2.01, 5.79, 16.08], [4.01, 4.67, 18.61], [2.01, 3.58, 20.02], [2.01, 5.93, 21.42], [4.0, 9.26, 6.73], [2.0, 8.11, 8.13], [4.0, 6.95, 9.5], [0.0, 9.27, 12.2], [2.01, 8.11, 13.4], [2.01, 10.43, 14.87], [4.01, 9.27, 16.08], [2.01, 8.15, 18.61], [0.0, 6.97, 19.97], [0.0, 9.16, 21.48], [2.0, 12.74, 6.73], [4.0, 11.58, 8.13], [2.0, 10.42, 9.5], [2.01, 12.75, 12.2], [0.0, 11.59, 13.4], [4.01, 13.9, 14.87], [2.01, 12.75, 16.08], [0.0, 11.6, 18.67], [2.01, 10.43, 20.06], [2.01, 12.76, 21.44], [4.0, 16.22, 6.73], [2.0, 15.06, 8.13], [4.0, 13.9, 9.5], [0.0, 16.22, 12.2], [2.01, 15.06, 13.4], [2.01, 17.38, 14.87], [4.01, 16.22, 16.08], [2.01, 15.11, 18.69], [0.0, 13.92, 20.06], [4.01, 16.19, 21.53], [2.0, 19.69, 6.73], [4.0, 18.53, 8.13], [2.0, 17.38, 9.5], [2.01, 19.7, 12.2], [0.0, 18.54, 13.4], [4.01, 20.86, 14.87], [2.01, 19.7, 16.08], [0.0, 18.57, 18.71], [2.01, 17.43, 20.11], [2.01, 19.77, 21.48], [0.0, 10.32, 33.31], [2.01, 12.4, 33.56], [2.01, 12.4, 30.49], [0.0, 10.31, 30.48], [0.0, 10.3, 27.63], [2.01, 12.4, 27.53], [2.01, 12.41, 24.62], [0.0, 10.3, 24.75], [0.0, 6.14, 33.31], [2.01, 8.23, 33.56], [2.01, 8.23, 30.49], [0.0, 6.14, 30.48], [0.0, 6.13, 27.58], [2.01, 8.21, 27.37], [2.01, 8.22, 24.21], [0.0, 6.1, 24.65], [0.0, 1.97, 33.31], [2.01, 4.06, 33.56], [2.01, 4.06, 30.49], [0.0, 1.97, 30.48], [0.0, 1.99, 27.66], [2.01, 4.06, 27.39], [2.01, 3.95, 24.04], [0.0, 1.94, 24.82], [0.0, 18.66, 33.31], [2.01, 20.74, 33.56], [2.01, 20.74, 30.49], [0.0, 18.66, 30.48], [0.0, 18.64, 27.63], [2.01, 20.74, 27.5], [2.01, 20.73, 24.57], [0.0, 18.64, 24.72], [0.0, 14.49, 33.31], [2.01, 16.57, 33.56], [2.01, 16.57, 30.49], [0.0, 14.49, 30.48], [0.0, 14.5, 27.63], [2.01, 16.57, 27.39], [2.01, 16.59, 24.19], [0.0, 14.5, 24.72]], "largest_force_eV_per_A": 0.02}, "run_times": ["structure search with the learned potential PET-MAD and D3 (100 atoms): 156 s on 16 vCPUs (Intel Xeon).", "r²SCAN+rVV10 relaxation of a slab in our DFT code, 3 runs (40 to 100 atoms): 51 to 339 s each on 16 vCPUs (AMD EPYC).", "r²SCAN+rVV10 single point of a slab in our DFT code, 3 runs (40 to 100 atoms): 27 to 700 s each on 16 vCPUs (AMD EPYC)."]}